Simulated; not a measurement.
{"material": "amorphous BeSrO₂ on 4H-SiC", "family": "amorphous insulators on GaN and silicon carbide", "design": {"channel": "4H-SiC", "host": "Sr", "guest": "Be", "share": 0.5, "nitrogen": 0}, "what": "one cell of amorphous BeSrO₂", "formula": "Be30Sr30O60", "method": "Quenched from the melt with the learned potential PET-MAD, which also gave the vibrations, and relaxed with its cell in r²SCAN (our DFT code). The gap with vibrations is from one snapshot, so its difference from the gap at rest is noisy. A gap is at Γ. It passes over one filled level for every 20 anions, and up to as many empty ones that are spread over fewer than ten atoms. The optical permittivity is from r²SCAN in VASP.", "check_against_measurements": {"summary": "Barriers for holes were compared with 18 photoemission values from three groups, mostly of simple oxides on GaN. A change of insulator within one group's values was 0.63 eV off, against 1.03 eV for predicting no change, but among the metal oxides alone it was hardly better than predicting no change. Barriers for electrons failed the same check (1.6 eV off, no better than no change), and oxynitrides, the interface's own dipole and the other properties are unchecked.", "properties": {"barrier for holes": {"bar": "missed, with an error in a change of 0.63 eV, where 0.5 was allowed and predicting no change gives 1.03", "least_change_taken_as_resolved": "0.65 eV"}}, "failed": {"barrier for electrons": "an error in a change of 1.63 eV, against a bar of 0.50 and 1.60 for predicting no change"}}, "known_limit": "Against 12 measured cases on GaN and SiC, ten of this method's conduction edges were within about 0.8 eV, as often high as low. MgO's was about 3 eV too low, and that of an oxide of Al and Ti 1.5 eV too high. So a change in the barrier for electrons between insulators was no better than predicting none.", "caveats": ["By our own rule, a cell is partly crystallised if its cations' strongest Bragg peak is over half a perfect crystal's. Glassy ones have 0.15 to 0.4 of it, and some lie between.", "The hybrid's gaps of these glasses can miss those of real films by about 2 eV either way. Silica's is 9.9 eV against a measured 8.9 (Afanas'ev and Stesmans, 2000), and MgO's barriers on GaN are 2.3 eV for holes and 0.1 for electrons, against a measured 1.2 and 2.8 (Supardan and colleagues, 2019)."], "quench_ps": 13.8, "partly_crystallised": false, "density_g_cm3": 3.723, "optical_permittivity_zz": 2.946, "gap_ev": {"r2scan": 3.042, "hse06": 4.032, "dielectric_dependent_pbe0": 5.522, "dielectric_dependent_pbe0_with_vibrations": 5.156}, "cations": {"Be": {"anions_around": 3.367, "median_bond_angstrom": 1.58}, "Sr": {"anions_around": 6.133, "median_bond_angstrom": 2.542}}, "largest_force_left_ev_angstrom": 0.306, "structure_from_learned_potential": {"lattice_angstrom": [[12.016, 0.0, 0.0], [0.0, 12.016, 0.0], [0.0, 0.0, 12.016]], "sites_fractional": [["O", 0.3764, 0.4821, 0.129], ["Be", 0.534, 0.0645, 0.5406], ["O", 0.7714, 0.5565, 0.9565], ["O", 0.4141, 0.8796, 0.8397], ["Be", 0.4512, 0.1344, 0.7247], ["O", 0.6705, 0.6056, 0.3225], ["Be", 0.7374, 0.285, 0.1303], ["Sr", 0.5132, 0.8297, 0.0205], ["O", 0.8702, 0.7301, 0.3103], ["Be", 0.4795, 0.5491, 0.5762], ["Sr", 0.9147, 0.415, 0.9882], ["O", 0.8234, 0.3664, 0.1791], ["O", 0.6075, 0.3836, 0.8421], ["Sr", 0.8997, 0.0673, 0.2338], ["O", 0.5239, 0.5319, 0.4607], ["O", 0.0875, 0.174, 0.7259], ["O", 0.3931, 0.6505, 0.5814], ["O", 0.3386, 0.1298, 0.7999], ["Be", 0.6613, 0.0099, 0.7134], ["Be", 0.6894, 0.3353, 0.9278], ["O", 0.3919, 0.6629, 0.9974], ["O", 0.6258, 0.7001, 0.8649], ["O", 0.651, 0.0489, 0.5811], ["O", 0.7107, 0.6415, 0.5205], ["O", 0.4313, 0.0555, 0.6177], ["Be", 0.7484, 0.85, 0.0344], ["Sr", 0.1462, 0.8308, 0.4562], ["Sr", 0.9773, 0.3659, 0.3291], ["Be", 0.3584, 0.0837, 0.5074], ["Be", 0.2838, 0.575, 0.5828], ["Sr", 0.2592, 0.3204, 0.1532], ["Be", 0.4961, 0.3989, 0.7623], ["O", 0.5248, 0.9313, 0.1927], ["Be", 0.5994, 0.6366, 0.4336], ["Sr", 0.4415, 0.6751, 0.7831], ["Sr", 0.8552, 0.0521, 0.5204], ["O", 0.0455, 0.4006, 0.8324], ["Be", 0.9424, 0.6399, 0.367], ["O", 0.9782, 0.0529, 0.9965], ["Sr", 0.7223, 0.5333, 0.7201], ["O", 0.8416, 0.9072, 0.0977], ["O", 0.7943, 0.9276, 0.3753], ["O", 0.1993, 0.5968, 0.6729], ["Sr", 0.2825, 0.3084, 0.6675], ["O", 0.4943, 0.2975, 0.3415], ["Sr", 0.0236, 0.5634, 0.5714], ["O", 0.6391, 0.324, 0.0473], ["Be", 0.4127, 0.7125, 0.4663], ["O", 0.2782, 0.1831, 0.0028], ["Be", 0.2742, 0.0963, 0.9065], ["Be", 0.1006, 0.5313, 0.0965], ["Sr", 0.7967, 0.5686, 0.1715], ["O", 0.8195, 0.8154, 0.816], ["Sr", 0.2674, 0.9623, 0.7017], ["O", 0.533, 0.7593, 0.4341], ["Be", 0.1548, 0.7048, 0.7263], ["Be", 0.7047, 0.6622, 0.9583], ["O", 0.7398, 0.1578, 0.1513], ["Sr", 0.4015, 0.9056, 0.3434], ["O", 0.7876, 0.0372, 0.7457], ["O", 0.0856, 0.3651, 0.5304], ["O", 0.3873, 0.4212, 0.845], ["Be", 0.769, 0.6115, 0.4103], ["Sr", 0.5695, 0.1242, 0.2357], ["O", 0.9843, 0.5868, 0.0983], ["O", 0.998, 0.9622, 0.788], ["O", 0.1892, 0.3667, 0.3336], ["Sr", 0.7757, 0.0844, 0.9554], ["Sr", 0.2408, 0.8132, 0.9701], ["O", 0.2714, 0.9948, 0.4758], ["Be", 0.4343, 0.2205, 0.4194], ["Be", 0.0597, 0.9709, 0.9138], ["Be", 0.8706, 0.755, 0.71], ["O", 0.328, 0.2123, 0.4917], ["O", 0.7019, 0.7324, 0.0709], ["O", 0.6763, 0.907, 0.9461], ["O", 0.8915, 0.8567, 0.6318], ["Sr", 0.3773, 0.4836, 0.3364], ["O", 0.5188, 0.5046, 0.6852], ["O", 0.1186, 0.8047, 0.656], ["Be", 0.6844, 0.8255, 0.8373], ["Sr", 0.9573, 0.3188, 0.6812], ["O", 0.1862, 0.0034, 0.8976], ["Be", 0.1862, 0.3992, 0.4571], ["Sr", 0.2046, 0.5053, 0.8791], ["O", 0.8727, 0.5344, 0.3954], ["O", 0.1109, 0.4069, 0.0646], ["Sr", 0.6884, 0.8359, 0.5493], ["Sr", 0.4551, 0.2429, 0.9207], ["O", 0.9038, 0.6363, 0.7144], ["O", 0.9463, 0.1779, 0.3901], ["O", 0.4797, 0.2682, 0.7063], ["O", 0.316, 0.7354, 0.3899], ["O", 0.0113, 0.9052, 0.3154], ["O", 0.7725, 0.3661, 0.6006], ["O", 0.6162, 0.8828, 0.7339], ["O", 0.1988, 0.6181, 0.0962], ["Be", 0.8969, 0.8555, 0.3407], ["Be", 0.0201, 0.891, 0.6583], ["Be", 0.0425, 0.0604, 0.7082], ["Sr", 0.6704, 0.3994, 0.4299], ["O", 0.7965, 0.279, 0.8867], ["Sr", 0.6734, 0.8085, 0.2641], ["O", 0.1533, 0.699, 0.8514], ["O", 0.5567, 0.072, 0.7939], ["O", 0.0607, 0.6559, 0.3953], ["O", 0.2811, 0.4676, 0.5154], ["O", 0.048, 0.0045, 0.5923], ["Be", 0.951, 0.9341, 0.0406], ["Be", 0.3239, 0.5899, 0.0823], ["O", 0.4845, 0.0902, 0.4228], ["Sr", 0.959, 0.688, 0.9119], ["Be", 0.8648, 0.932, 0.7584], ["Sr", 0.5272, 0.4998, 0.9971], ["Be", 0.5158, 0.9445, 0.795], ["Sr", 0.6803, 0.2356, 0.711], ["Sr", 0.0872, 0.2177, 0.9261], ["Sr", 0.1285, 0.1516, 0.4687], ["Sr", 0.0621, 0.7455, 0.1982], ["O", 0.0437, 0.8563, 0.0035]]}, "structure_after_r2scan": {"lattice_angstrom": [[12.365, 0.009, 0.083], [0.009, 11.567, -0.06], [0.083, -0.06, 12.037]], "sites_fractional": [["O", 0.3708, 0.489, 0.1321], ["Be", 0.5192, 0.072, 0.5402], ["O", 0.8122, 0.5809, 0.9225], ["O", 0.4011, 0.8821, 0.84], ["Be", 0.4403, 0.1404, 0.7299], ["O", 0.6815, 0.61, 0.3105], ["Be", 0.7745, 0.273, 0.1141], ["Sr", 0.522, 0.8412, 0.0089], ["O", 0.865, 0.7306, 0.3606], ["Be", 0.5098, 0.5342, 0.5795], ["Sr", 0.9246, 0.4026, 0.952], ["O", 0.901, 0.2798, 0.1271], ["O", 0.5778, 0.3891, 0.8922], ["Sr", 0.8841, 0.0742, 0.2349], ["O", 0.5385, 0.518, 0.4543], ["O", 0.9922, 0.1983, 0.8529], ["O", 0.4237, 0.6334, 0.5908], ["O", 0.3173, 0.1435, 0.8018], ["Be", 0.641, 0.0163, 0.7147], ["Be", 0.6828, 0.3555, 0.9546], ["O", 0.3917, 0.6812, 0.0155], ["O", 0.6279, 0.6877, 0.8528], ["O", 0.632, 0.0578, 0.5829], ["O", 0.715, 0.6314, 0.5118], ["O", 0.4179, 0.0659, 0.6178], ["Be", 0.7551, 0.813, 0.0352], ["Sr", 0.1329, 0.815, 0.4705], ["Sr", 0.991, 0.3765, 0.2894], ["Be", 0.3463, 0.0797, 0.5066], ["Be", 0.2981, 0.6111, 0.5287], ["Sr", 0.2761, 0.3101, 0.1656], ["Be", 0.4974, 0.4076, 0.773], ["O", 0.5206, 0.9191, 0.1943], ["Be", 0.6134, 0.6275, 0.4234], ["Sr", 0.4349, 0.664, 0.7868], ["Sr", 0.8365, 0.0848, 0.5296], ["O", 0.0359, 0.4745, 0.7922], ["Be", 0.945, 0.6268, 0.3815], ["O", 0.9659, 0.0193, 0.0386], ["Sr", 0.75, 0.5594, 0.7114], ["O", 0.8463, 0.8389, 0.1171], ["O", 0.7876, 0.9427, 0.3815], ["O", 0.2094, 0.6735, 0.5988], ["Sr", 0.3028, 0.3282, 0.6512], ["O", 0.4334, 0.2672, 0.286], ["Sr", 0.065, 0.5399, 0.575], ["O", 0.7008, 0.3856, 0.0817], ["Be", 0.4458, 0.6888, 0.4756], ["O", 0.2744, 0.1652, 0.0185], ["Be", 0.2514, 0.1025, 0.9076], ["Be", 0.1043, 0.5184, 0.098], ["Sr", 0.7984, 0.5556, 0.1541], ["O", 0.7981, 0.8038, 0.7519], ["Sr", 0.2588, 0.9726, 0.7045], ["O", 0.5461, 0.7554, 0.4303], ["Be", 0.1694, 0.7364, 0.7014], ["Be", 0.7119, 0.6536, 0.9392], ["O", 0.723, 0.1528, 0.133], ["Sr", 0.4028, 0.8823, 0.3505], ["O", 0.7648, 0.0428, 0.7415], ["O", 0.1187, 0.3334, 0.5495], ["O", 0.3805, 0.4501, 0.8197], ["Be", 0.7811, 0.6276, 0.396], ["Sr", 0.5636, 0.1165, 0.2312], ["O", 0.9889, 0.5486, 0.1349], ["O", 0.9606, 0.9659, 0.8144], ["O", 0.178, 0.3422, 0.3327], ["Sr", 0.802, 0.0859, 0.9405], ["Sr", 0.2372, 0.8139, 0.9645], ["O", 0.2645, 0.9813, 0.4793], ["Be", 0.4058, 0.2024, 0.3901], ["Be", 0.0396, 0.9565, 0.9294], ["Be", 0.8842, 0.777, 0.6574], ["O", 0.316, 0.2096, 0.4786], ["O", 0.6818, 0.7021, 0.0631], ["O", 0.7122, 0.8833, 0.9399], ["O", 0.9055, 0.9027, 0.6147], ["Sr", 0.3858, 0.4807, 0.3365], ["O", 0.5603, 0.4813, 0.6809], ["O", 0.1058, 0.8484, 0.676], ["Be", 0.6842, 0.8155, 0.8205], ["Sr", 0.9759, 0.3061, 0.6855], ["O", 0.1566, 0.0119, 0.8994], ["Be", 0.1959, 0.378, 0.4542], ["Sr", 0.2045, 0.499, 0.8862], ["O", 0.869, 0.5197, 0.3808], ["O", 0.1278, 0.3967, 0.0512], ["Sr", 0.6851, 0.8399, 0.5517], ["Sr", 0.4318, 0.2506, 0.924], ["O", 0.9281, 0.6596, 0.6497], ["O", 0.9336, 0.1951, 0.3901], ["O", 0.4763, 0.2728, 0.7217], ["O", 0.3385, 0.6881, 0.4129], ["O", 0.0044, 0.9073, 0.3322], ["O", 0.7974, 0.3545, 0.6201], ["O", 0.6, 0.8827, 0.7367], ["O", 0.1916, 0.6195, 0.0842], ["Be", 0.8912, 0.8646, 0.3661], ["Be", 0.0161, 0.9418, 0.677], ["Be", 0.0129, 0.0907, 0.7843], ["Sr", 0.7182, 0.4116, 0.4573], ["O", 0.7693, 0.2853, 0.8965], ["Sr", 0.6797, 0.8123, 0.2597], ["O", 0.1933, 0.6954, 0.8181], ["O", 0.5369, 0.0738, 0.7984], ["O", 0.0635, 0.6356, 0.3849], ["O", 0.2735, 0.4756, 0.501], ["O", 0.0448, 0.0789, 0.6572], ["Be", 0.9416, 0.8918, 0.0542], ["Be", 0.3175, 0.5987, 0.0848], ["O", 0.4728, 0.0835, 0.4192], ["Sr", 0.9781, 0.6813, 0.8483], ["Be", 0.8448, 0.9372, 0.7437], ["Sr", 0.5361, 0.5301, 0.0396], ["Be", 0.4984, 0.9439, 0.7902], ["Sr", 0.6708, 0.2528, 0.7304], ["Sr", 0.071, 0.1916, 0.0275], ["Sr", 0.1171, 0.1458, 0.4551], ["Sr", 0.0441, 0.7349, 0.1993], ["O", 0.0357, 0.8287, 0.9926]]}, "run_times": ["r²SCAN and HSE06 on the channel's crystal in our DFT code (8 atoms): 8 s on 16 vCPUs (Intel Xeon).", "melt, quench and vibrations of the glass with PET-MAD, 6 runs (120 atoms): 1,583 to 2,752 s each on 4 vCPUs (AMD EPYC, Intel Xeon).", "r²SCAN relaxation of the glass in our DFT code, 6 runs (120 atoms): 134 to 917 s each on 16 vCPUs (Intel Xeon).", "levels of the glass in our DFT code, once with HSE06 and twice with dielectric-dependent PBE0, 6 runs (120 atoms): 312 to 503 s each on 16 vCPUs (Intel Xeon).", "melt and quench of the insulator on the channel with PET-MAD, 10 runs (292 atoms): 798 to 3,548 s each on 16 vCPUs (AMD EPYC, Intel Xeon).", "r²SCAN relaxation of the stack in our DFT code, 10 runs (388 atoms): 260 to 775 s each on 16 vCPUs (Intel Xeon)."]}